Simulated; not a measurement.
{"formula": "Na5EuTaAs4", "space_group": "Cc", "property": "Mössbauer parameters", "of": {"nucleus": "151Eu"}, "method": {"name": "r²SCAN+rVV10", "program": "dft", "known_error": "In our tests its isomer shifts missed 26 measured ones by 1.3 mm/s on average, of a range of 14."}, "notes": ["The parameters are for atoms at rest. Velocities are for the γ ray of 21.54 keV. The coupling is eQVzz, for the ground level's tabulated quadrupole moment Q of +903 mb (Stone, IAEA, INDC(NDS)-0833, 2021).", "The isomer shift is against EuF₃, from the density at the nucleus by a straight line that is fitted to the measured shifts of 26 sites. It spreads the shifts of Eu(II) about half as widely again as they are measured. For Eu(III) it has held only in oxides and a fluoride. Beside Cl and Br, r²SCAN left that ion partly divalent, and its shift 4 mm/s too low. We haven't compared this nucleus's calculated couplings with measured ones.", "Spin–orbit coupling is left out, which can move the gradients at and beside Eu and Ta. In our tests it moved some heavy elements' by next to nothing, and Bi's in Bi₂Se₃ by over half.", "The gradients are those of the magnetic state, whose order, uneven filling of the orbitals or slight distortion can give a site a gradient or an asymmetry that the structure's symmetry forbids.", "The remaining notes are on the crystal's structure and ground state.", "r²SCAN can make the volume of a compound of divalent Eu 5% too small.", "r²SCAN puts europium's filled 4f states too high, so the real gap may be much wider than r²SCAN's.", "The ground state's band edges weren't searched for again with spin–orbit coupling, so its gap with that may be too wide. The ground state's two gaps alone don't show whether spin–orbit coupling has inverted the bands.", "With spin–orbit coupling a gap in r²SCAN+rVV10 is usually too narrow, unless the bands are inverted, so it needn't be nearer the real one than the gap without.", "r²SCAN+rVV10 can choose the wrong magnetic order, or give one to a crystal that really has none."], "caution": "The crystal's structure or ground state is in some doubt; see the notes after the results.", "structure": {"cell": {"a": 9.416, "b": 16.378, "c": 7.407, "beta": 91.01}, "sites": [["Na", "4a", 0, 0.0328, 0], ["Na", "4a", 0.0107, 0.3609, 0.3355], ["Na", "4a", 0.2272, 0.4304, 0.8087], ["Na", "4a", 0.2876, 0.071, 0.3471], ["Na", "4a", 0.3003, 0.2663, 0.4987], ["Eu", "4a", 0.2107, 0.2365, 0.0052], ["Ta", "4a", 0.0071, 0.165, 0.6121], ["As", "4a", 0.0019, 0.3089, 0.7221], ["As", "4a", 0.0065, 0.1709, 0.2791], ["As", "4a", 0.2202, 0.0959, 0.7316], ["As", "4a", 0.287, 0.4037, 0.2044]], "relaxed_in": "r²SCAN+rVV10", "starting_structure": "a calculated one from the Alexandria database"}, "values": {"sites": {"Eu": {"isomer_shift_mm_per_s": -9.8, "quadrupole_coupling_mm_per_s": -11.5, "Vzz_1e21_V_per_m2": -9.15, "asymmetry": 0.32, "Vzz_axis": "at 88° to its shortest bond (to As)"}}}, "ground_state": {"method": "r²SCAN+rVV10", "program": "dft", "energy_above_hull_meV_per_atom": 0, "magnetic_order": "ferromagnetic", "kind_of_order_is_decided_in_this_method": false}, "notes_on_the_results": {"notes": ["No hyperfine field is given, since in our tests at Eu and Gd its contact part was 3 to 8 times the whole measured field.", "The remaining notes are on the crystal's structure and ground state.", "The magnetic order is undecided, since the lowest states are too close to rank with confidence.", "The gap depends on the order: in r²SCAN+rVV10 and on the same k-points, another state, with opposed spins and no net moment, has a gap that is 0.06 eV wider."]}, "run_times": {"this_property": ["r²SCAN+rVV10 single point with electric field gradients (22 atoms, 80 k-points, spin-polarised): 3.3 min on 16 vCPUs (Intel Xeon)."]}}